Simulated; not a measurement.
{"material": "amorphous Hf₀.₉Er₀.₁O₁.₉₅ on GaN", "family": "amorphous insulators on GaN and silicon carbide", "design": {"channel": "GaN", "host": "Hf", "guest": "Er", "share": 0.1, "nitrogen": 0}, "what": "one periodic stack of amorphous Hf₀.₉Er₀.₁O₁.₉₅ and GaN(0001), with two interfaces", "formula": "Er4Ga120Hf32H18N120O79", "method": "Quenched from the melt with the learned potential PET-MAD, and partly relaxed in r²SCAN (our DFT code) with the channel's inner planes held. The barriers use this stack's line-up, HSE06 edges for the channel, and dielectric-dependent PBE0 edges for the vibrating glass. The channel is two mirrored halves, whose backs are capped with hydrogen and face each other across a gap.", "check_against_measurements": {"summary": "Barriers for holes were compared with 18 photoemission values from three groups, mostly of simple oxides on GaN. A change of insulator within one group's values was 0.63 eV off, against 1.03 eV for predicting no change, but among the metal oxides alone it was hardly better than predicting no change. Barriers for electrons failed the same check (1.6 eV off, no better than no change), and oxynitrides, the interface's own dipole and the other properties are unchecked.", "properties": {"barrier for holes": {"bar": "missed, with an error in a change of 0.63 eV, where 0.5 was allowed and predicting no change gives 1.03", "least_change_taken_as_resolved": "0.65 eV"}}, "failed": {"barrier for electrons": "an error in a change of 1.63 eV, against a bar of 0.50 and 1.60 for predicting no change"}}, "known_limit": "Against 12 measured cases on GaN and SiC, ten of this method's conduction edges were within about 0.8 eV, as often high as low. MgO's was about 3 eV too low, and that of an oxide of Al and Ti 1.5 eV too high. So a change in the barrier for electrons between insulators was no better than predicting none. Where our DFT code holds a lanthanide's 4f shell in the core, it uses pslibrary's PAW files with an added f projector. That projector was set by agreement with VASP, so a repeat in VASP isn't wholly independent.", "caveats": ["The learned potential treated Er as Y. DFT has Er with its 4f shell in the core, so the edges leave out any 4f levels.", "By our own rule, a cell is partly crystallised if its cations' strongest Bragg peak is over half a perfect crystal's. Glassy ones have 0.15 to 0.4 of it, and some lie between.", "The hybrid's gaps of these glasses can miss those of real films by about 2 eV either way. Silica's is 9.9 eV against a measured 8.9 (Afanas'ev and Stesmans, 2000), and MgO's barriers on GaN are 2.3 eV for holes and 0.1 for electrons, against a measured 1.2 and 2.8 (Supardan and colleagues, 2019)."], "against_photoemission": "This very pair wasn't compared. In the check's HfO₂ on GaN, the barrier for holes is 0.31 eV above the median of 2 series of measurements (whose values span 1.3 eV). This design may miss by another amount.", "quench_ps": 14.1, "partly_crystallised": false, "strongest_bragg_peak_of_the_cations": 0.377, "barriers_ev": {"electrons": 1.857, "holes": 1.077}, "r2scan_gap_at_one_k_point_ev": 2.362, "largest_force_left_ev_angstrom": 0.073, "structure_from_learned_potential": {"lattice_angstrom": [[9.567, 5.524, 0.0], [-9.567, 5.524, 0.0], [0.0, 0.0, 44.729]], "sites_fractional": [["Ga", 0.9925, 0.4924, 0.6259], ["Ga", 0.1678, 0.8373, 0.627], ["Ga", 0.9976, 0.9973, 0.6266], ["Ga", 0.162, 0.3291, 0.6301], ["Ga", 0.325, 0.6626, 0.6268], ["Ga", 0.3325, 0.1656, 0.6294], ["Ga", 0.4903, 0.4915, 0.6255], ["Ga", 0.6653, 0.8291, 0.6261], ["Ga", 0.4986, 0.9982, 0.6272], ["Ga", 0.6626, 0.3333, 0.6273], ["Ga", 0.8325, 0.6629, 0.6278], ["Ga", 0.8294, 0.1632, 0.6272], ["N", 0.1591, 0.6652, 0.6129], ["N", 0.3344, 0.0018, 0.6133], ["N", 0.1662, 0.1654, 0.6144], ["N", 0.324, 0.4961, 0.6126], ["N", 0.4967, 0.8293, 0.6135], ["N", 0.4943, 0.3271, 0.6118], ["N", 0.6623, 0.6603, 0.6135], ["N", 0.8314, 0.9981, 0.6126], ["N", 0.6644, 0.1659, 0.6133], ["N", 0.8296, 0.4975, 0.6125], ["N", 0.9991, 0.832, 0.6128], ["N", 0.9972, 0.3278, 0.6132], ["Ga", 0.1657, 0.6667, 0.5693], ["Ga", 0.3336, 0.001, 0.5695], ["Ga", 0.1676, 0.1674, 0.5701], ["Ga", 0.3314, 0.4991, 0.5693], ["Ga", 0.4994, 0.8327, 0.5694], ["Ga", 0.499, 0.3318, 0.569], ["Ga", 0.6663, 0.6655, 0.5694], ["Ga", 0.8335, 0.0002, 0.569], ["Ga", 0.6665, 0.1669, 0.5695], ["Ga", 0.8327, 0.4997, 0.5691], ["Ga", 0.0, 0.8331, 0.5693], ["Ga", 0.0004, 0.3325, 0.5695], ["N", 0.0, 0.5, 0.5549], ["N", 0.1667, 0.8333, 0.5549], ["N", 0.0, 0.0, 0.5549], ["N", 0.1667, 0.3333, 0.5549], ["N", 0.3333, 0.6667, 0.5549], ["N", 0.3333, 0.1667, 0.5549], ["N", 0.5, 0.5, 0.5549], ["N", 0.6667, 0.8333, 0.5549], ["N", 0.5, 0.0, 0.5549], ["N", 0.6667, 0.3333, 0.5549], ["N", 0.8333, 0.6667, 0.5549], ["N", 0.8333, 0.1667, 0.5549], ["Ga", 0.0, 0.5, 0.5112], ["Ga", 0.1667, 0.8333, 0.5112], ["Ga", 0.0, 0.0, 0.5112], ["Ga", 0.1667, 0.3333, 0.5112], ["Ga", 0.3333, 0.6667, 0.5112], ["Ga", 0.3333, 0.1667, 0.5112], ["Ga", 0.5, 0.5, 0.5112], ["Ga", 0.6667, 0.8333, 0.5112], ["Ga", 0.5, 0.0, 0.5112], ["Ga", 0.6667, 0.3333, 0.5112], ["Ga", 0.8333, 0.6667, 0.5112], ["Ga", 0.8333, 0.1667, 0.5112], ["N", 0.1667, 0.6667, 0.4968], ["N", 0.3333, 1.0, 0.4968], ["N", 0.1667, 0.1667, 0.4968], ["N", 0.3333, 0.5, 0.4968], ["N", 0.5, 0.8333, 0.4968], ["N", 0.5, 0.3333, 0.4968], ["N", 0.6667, 0.6667, 0.4968], ["N", 0.8333, 1.0, 0.4968], ["N", 0.6667, 0.1667, 0.4968], ["N", 0.8333, 0.5, 0.4968], ["N", 0.0, 0.8333, 0.4968], ["N", 1.0, 0.3333, 0.4968], ["Ga", 0.1667, 0.6667, 0.4531], ["Ga", 0.3333, 1.0, 0.4531], ["Ga", 0.1667, 0.1667, 0.4531], ["Ga", 0.3333, 0.5, 0.4531], ["Ga", 0.5, 0.8333, 0.4531], ["Ga", 0.5, 0.3333, 0.4531], ["Ga", 0.6667, 0.6667, 0.4531], ["Ga", 0.8333, 1.0, 0.4531], ["Ga", 0.6667, 0.1667, 0.4531], ["Ga", 0.8333, 0.5, 0.4531], ["Ga", 0.0, 0.8333, 0.4531], ["Ga", 1.0, 0.3333, 0.4531], ["N", 0.0, 0.5, 0.4388], ["N", 0.1667, 0.8333, 0.4388], ["N", 0.0, 0.0, 0.4388], ["N", 0.1667, 0.3333, 0.4388], ["N", 0.3333, 0.6667, 0.4388], ["N", 0.3333, 0.1667, 0.4388], ["N", 0.5, 0.5, 0.4388], ["N", 0.6667, 0.8333, 0.4388], ["N", 0.5, 0.0, 0.4388], ["N", 0.6667, 0.3333, 0.4388], ["N", 0.8333, 0.6667, 0.4388], ["N", 0.8333, 0.1667, 0.4388], ["Ga", 0.0, 0.5, 0.395], ["Ga", 0.1667, 0.8333, 0.395], ["Ga", 0.0, 0.0, 0.395], ["Ga", 0.1667, 0.3333, 0.395], ["Ga", 0.3333, 0.6667, 0.395], ["Ga", 0.3333, 0.1667, 0.395], ["Ga", 0.5, 0.5, 0.395], ["Ga", 0.6667, 0.8333, 0.395], ["Ga", 0.5, 0.0, 0.395], ["Ga", 0.6667, 0.3333, 0.395], ["Ga", 0.8333, 0.6667, 0.395], ["Ga", 0.8333, 0.1667, 0.395], ["N", 0.1667, 0.6667, 0.3807], ["N", 0.3333, 1.0, 0.3807], ["N", 0.1667, 0.1667, 0.3807], ["N", 0.3333, 0.5, 0.3807], ["N", 0.5, 0.8333, 0.3807], ["N", 0.5, 0.3333, 0.3807], ["N", 0.6667, 0.6667, 0.3807], ["N", 0.8333, 1.0, 0.3807], ["N", 0.6667, 0.1667, 0.3807], ["N", 0.8333, 0.5, 0.3807], ["N", 0.0, 0.8333, 0.3807], ["N", 1.0, 0.3333, 0.3807], ["H", 0.3333, 1.0, 0.3579], ["H", 0.1667, 0.1667, 0.3579], ["H", 0.3333, 0.5, 0.3579], ["H", 0.5, 0.8333, 0.3579], ["H", 0.6667, 0.6667, 0.3579], ["H", 0.6667, 0.1667, 0.3579], ["H", 0.8333, 0.5, 0.3579], ["H", 0.0, 0.8333, 0.3579], ["H", 1.0, 0.3333, 0.3579], ["Ga", 0.9982, 0.5001, 0.0005], ["Ga", 0.1669, 0.8302, 0.9998], ["Ga", 0.0063, 0.0029, 0.9987], ["Ga", 0.1686, 0.3363, 0.9988], ["Ga", 0.3339, 0.6677, 0.0027], ["Ga", 0.3383, 0.1749, 0.0002], ["Ga", 0.5026, 0.5044, 0.9989], ["Ga", 0.6731, 0.8416, 0.0015], ["Ga", 0.5006, 0.0021, 0.0073], ["Ga", 0.6675, 0.3383, 0.9984], ["Ga", 0.8361, 0.6718, 0.9988], ["Ga", 0.8415, 0.1676, 0.9972], ["N", 0.1657, 0.6643, 0.0152], ["N", 0.3347, 0.005, 0.0146], ["N", 0.1712, 0.1715, 0.0141], ["N", 0.3363, 0.4998, 0.0145], ["N", 0.5015, 0.8362, 0.0159], ["N", 0.5046, 0.34, 0.014], ["N", 0.668, 0.6699, 0.0136], ["N", 0.8404, 0.0039, 0.0145], ["N", 0.6715, 0.1707, 0.0118], ["N", 0.8324, 0.5018, 0.014], ["N", 0.0021, 0.8352, 0.014], ["N", 0.0015, 0.3355, 0.014], ["Ga", 0.1659, 0.6661, 0.0584], ["Ga", 0.3316, 0.0005, 0.0587], ["Ga", 0.1668, 0.1673, 0.0577], ["Ga", 0.3335, 0.4986, 0.058], ["Ga", 0.5003, 0.8323, 0.0595], ["Ga", 0.5008, 0.3346, 0.0578], ["Ga", 0.6669, 0.6664, 0.0576], ["Ga", 0.8353, 0.0012, 0.0578], ["Ga", 0.6701, 0.1695, 0.0579], ["Ga", 0.8335, 0.5008, 0.0576], ["Ga", 0.9998, 0.8337, 0.0575], ["Ga", 0.0007, 0.3337, 0.0575], ["N", 0.0, 0.5, 0.0724], ["N", 0.1667, 0.8333, 0.0724], ["N", 0.0, 0.0, 0.0724], ["N", 0.1667, 0.3333, 0.0724], ["N", 0.3333, 0.6667, 0.0724], ["N", 0.3333, 0.1667, 0.0724], ["N", 0.5, 0.5, 0.0724], ["N", 0.6667, 0.8333, 0.0724], ["N", 0.5, 0.0, 0.0724], ["N", 0.6667, 0.3333, 0.0724], ["N", 0.8333, 0.6667, 0.0724], ["N", 0.8333, 0.1667, 0.0724], ["Ga", 0.0, 0.5, 0.1161], ["Ga", 0.1667, 0.8333, 0.1161], ["Ga", 0.0, 0.0, 0.1161], ["Ga", 0.1667, 0.3333, 0.1161], ["Ga", 0.3333, 0.6667, 0.1161], ["Ga", 0.3333, 0.1667, 0.1161], ["Ga", 0.5, 0.5, 0.1161], ["Ga", 0.6667, 0.8333, 0.1161], ["Ga", 0.5, 0.0, 0.1161], ["Ga", 0.6667, 0.3333, 0.1161], ["Ga", 0.8333, 0.6667, 0.1161], ["Ga", 0.8333, 0.1667, 0.1161], ["N", 0.1667, 0.6667, 0.1304], ["N", 0.3333, 1.0, 0.1304], ["N", 0.1667, 0.1667, 0.1304], ["N", 0.3333, 0.5, 0.1304], ["N", 0.5, 0.8333, 0.1304], ["N", 0.5, 0.3333, 0.1304], ["N", 0.6667, 0.6667, 0.1304], ["N", 0.8333, 1.0, 0.1304], ["N", 0.6667, 0.1667, 0.1304], ["N", 0.8333, 0.5, 0.1304], ["N", 0.0, 0.8333, 0.1304], ["N", 1.0, 0.3333, 0.1304], ["Ga", 0.1667, 0.6667, 0.1742], ["Ga", 0.3333, 1.0, 0.1742], ["Ga", 0.1667, 0.1667, 0.1742], ["Ga", 0.3333, 0.5, 0.1742], ["Ga", 0.5, 0.8333, 0.1742], ["Ga", 0.5, 0.3333, 0.1742], ["Ga", 0.6667, 0.6667, 0.1742], ["Ga", 0.8333, 1.0, 0.1742], ["Ga", 0.6667, 0.1667, 0.1742], ["Ga", 0.8333, 0.5, 0.1742], ["Ga", 0.0, 0.8333, 0.1742], ["Ga", 1.0, 0.3333, 0.1742], ["N", 0.0, 0.5, 0.1885], ["N", 0.1667, 0.8333, 0.1885], ["N", 0.0, 0.0, 0.1885], ["N", 0.1667, 0.3333, 0.1885], ["N", 0.3333, 0.6667, 0.1885], ["N", 0.3333, 0.1667, 0.1885], ["N", 0.5, 0.5, 0.1885], ["N", 0.6667, 0.8333, 0.1885], ["N", 0.5, 0.0, 0.1885], ["N", 0.6667, 0.3333, 0.1885], ["N", 0.8333, 0.6667, 0.1885], ["N", 0.8333, 0.1667, 0.1885], ["Ga", 0.0, 0.5, 0.2323], ["Ga", 0.1667, 0.8333, 0.2323], ["Ga", 0.0, 0.0, 0.2323], ["Ga", 0.1667, 0.3333, 0.2323], ["Ga", 0.3333, 0.6667, 0.2323], ["Ga", 0.3333, 0.1667, 0.2323], ["Ga", 0.5, 0.5, 0.2323], ["Ga", 0.6667, 0.8333, 0.2323], ["Ga", 0.5, 0.0, 0.2323], ["Ga", 0.6667, 0.3333, 0.2323], ["Ga", 0.8333, 0.6667, 0.2323], ["Ga", 0.8333, 0.1667, 0.2323], ["N", 0.1667, 0.6667, 0.2466], ["N", 0.3333, 1.0, 0.2466], ["N", 0.1667, 0.1667, 0.2466], ["N", 0.3333, 0.5, 0.2466], ["N", 0.5, 0.8333, 0.2466], ["N", 0.5, 0.3333, 0.2466], ["N", 0.6667, 0.6667, 0.2466], ["N", 0.8333, 1.0, 0.2466], ["N", 0.6667, 0.1667, 0.2466], ["N", 0.8333, 0.5, 0.2466], ["N", 0.0, 0.8333, 0.2466], ["N", 1.0, 0.3333, 0.2466], ["H", 0.3333, 1.0, 0.2694], ["H", 0.1667, 0.1667, 0.2694], ["H", 0.3333, 0.5, 0.2694], ["H", 0.5, 0.8333, 0.2694], ["H", 0.6667, 0.6667, 0.2694], ["H", 0.6667, 0.1667, 0.2694], ["H", 0.8333, 0.5, 0.2694], ["H", 0.0, 0.8333, 0.2694], ["H", 1.0, 0.3333, 0.2694], ["O", 0.2164, 0.8475, 0.8972], ["O", 0.8579, 0.8516, 0.8351], ["O", 0.292, 0.7807, 0.7173], ["O", 0.5075, 0.5148, 0.9544], ["O", 0.0823, 0.343, 0.9015], ["Hf", 0.7492, 0.6592, 0.8136], ["O", 0.2034, 0.9944, 0.7237], ["O", 0.8155, 0.1561, 0.669], ["O", 0.3035, 0.2964, 0.7208], ["O", 0.16, 0.1255, 0.9058], ["O", 0.6936, 0.8498, 0.7231], ["O", 0.2873, 0.6404, 0.6672], ["Hf", 0.4547, 0.7128, 0.8128], ["Hf", 0.6319, 0.6668, 0.7467], ["O", 0.6246, 0.7223, 0.8979], ["Er", 0.2187, 0.9983, 0.9342], ["Hf", 0.8069, 0.4424, 0.8632], ["O", 0.3248, 0.1527, 0.673], ["O", 0.9547, 0.5869, 0.896], ["O", 0.7936, 0.1341, 0.7235], ["Hf", 0.2017, 0.6433, 0.753], ["O", 0.9751, 0.4344, 0.8418], ["O", 0.3916, 0.3447, 0.7832], ["Hf", 0.8482, 0.5294, 0.7531], ["O", 0.4548, 0.9973, 0.8519], ["Hf", 0.7819, 0.8959, 0.8732], ["Hf", 0.0641, 0.614, 0.8133], ["O", 0.8361, 0.6651, 0.9577], ["O", 0.1894, 0.8003, 0.7766], ["Hf", 0.4999, 0.3421, 0.6937], ["O", 0.8517, 0.0877, 0.8362], ["O", 0.4311, 0.1679, 0.9016], ["O", 0.6563, 0.852, 0.9613], ["O", 0.3978, 0.3906, 0.8915], ["O", 0.3474, 0.6573, 0.9622], ["Hf", 0.5206, 0.6976, 0.9393], ["O", 0.4009, 0.209, 0.8348], ["O", 0.5042, 0.9919, 0.6689], ["O", 0.6151, 0.7324, 0.7874], ["O", 0.0521, 0.2333, 0.7271], ["O", 0.9963, 0.9907, 0.6685], ["Hf", 0.3617, 0.8167, 0.8768], ["Hf", 0.5425, 0.3178, 0.8019], ["Er", 0.3213, 0.5019, 0.6962], ["O", 0.1548, 0.0141, 0.7889], ["O", 0.505, 0.1284, 0.7858], ["Er", 0.3128, 0.974, 0.8116], ["O", 0.3692, 0.1946, 0.9588], ["O", 0.1334, 0.3025, 0.6723], ["O", 0.3302, 0.5421, 0.7483], ["O", 0.5039, 0.1965, 0.7213], ["O", 0.799, 0.2757, 0.8889], ["O", 0.4298, 0.4392, 0.6638], ["Hf", 0.2428, 0.3382, 0.7606], ["O", 0.4716, 0.8893, 0.8006], ["Hf", 0.3651, 0.9869, 0.7031], ["Hf", 0.0421, 0.7932, 0.872], ["Hf", 0.1231, 0.6619, 0.6886], ["O", 0.5564, 0.6061, 0.8362], ["Hf", 0.4597, 0.5791, 0.8745], ["O", 0.9011, 0.9211, 0.779], ["O", 0.0585, 0.1996, 0.7838], ["O", 0.5265, 0.9548, 0.9027], ["O", 0.6064, 0.8699, 0.8463], ["O", 0.1956, 0.7718, 0.8413], ["O", 0.9311, 0.6875, 0.7877], ["O", 0.6749, 0.2237, 0.8413], ["O", 0.8831, 0.0779, 0.8945], ["Hf", 0.8391, 0.8235, 0.693], ["Hf", 0.8405, 0.5225, 0.9348], ["O", 0.1969, 0.8493, 0.6686], ["Hf", 0.9462, 0.3176, 0.6997], ["Hf", 0.6495, 0.047, 0.8198], ["Hf", 0.1406, 0.1273, 0.6996], ["O", 0.3436, 0.6432, 0.8522], ["O", 0.6707, 0.5395, 0.7747], ["Hf", 0.8971, 0.075, 0.7553], ["O", 0.9819, 0.4961, 0.9583], ["O", 0.1643, 0.3438, 0.9573], ["Hf", 0.0198, 0.1653, 0.9324], ["O", 0.3647, 0.6557, 0.9063], ["O", 0.6791, 0.463, 0.8319], ["O", 0.9738, 0.9757, 0.7246], ["O", 0.0471, 0.0267, 0.9584], ["O", 0.5436, 0.527, 0.7149], ["O", 0.1398, 0.9902, 0.8487], ["O", 0.6766, 0.4303, 0.901], ["Hf", 0.0224, 0.0417, 0.8172], ["O", 0.5297, 0.9878, 0.726], ["O", 0.0097, 0.5109, 0.7725], ["Hf", 0.6507, 0.1812, 0.7489], ["Hf", 0.4994, 0.3441, 0.9292], ["O", 0.8529, 0.687, 0.6683], ["Hf", 0.9598, 0.258, 0.866], ["Hf", 0.581, 0.1353, 0.8842], ["O", 0.0328, 0.6779, 0.7283], ["Hf", 0.6577, 0.9843, 0.6941], ["O", 0.1217, 0.5006, 0.7153], ["O", 0.9813, 0.4765, 0.6676], ["O", 0.8236, 0.7047, 0.7326], ["O", 0.7212, 0.3498, 0.7766], ["O", 0.2499, 0.6128, 0.7972], ["O", 0.8165, 0.3702, 0.7233], ["Er", 0.1637, 0.5186, 0.9331], ["O", 0.7441, 0.0935, 0.7788], ["O", 0.1904, 0.8304, 0.9605], ["O", 0.1246, 0.2242, 0.8466], ["O", 0.6895, 0.8446, 0.6677], ["Hf", 0.2681, 0.1942, 0.8682], ["O", 0.6399, 0.3525, 0.6668], ["O", 0.9181, 0.6422, 0.8418], ["Hf", 0.0494, 0.8653, 0.7572], ["O", 0.8743, 0.1616, 0.9579], ["O", 0.9115, 0.8357, 0.8917], ["O", 0.6623, 0.3593, 0.9563]]}, "structure_after_r2scan": {"lattice_angstrom": [[9.567, 5.524, 0.0], [-9.567, 5.524, 0.0], [0.0, 0.0, 44.729]], "sites_fractional": [["Ga", 0.9939, 0.4933, 0.6262], ["Ga", 0.1687, 0.8374, 0.6273], ["Ga", 0.9985, 0.9978, 0.6267], ["Ga", 0.1632, 0.3298, 0.6302], ["Ga", 0.3267, 0.663, 0.6273], ["Ga", 0.3333, 0.166, 0.6294], ["Ga", 0.4906, 0.4915, 0.6255], ["Ga", 0.6665, 0.8298, 0.6262], ["Ga", 0.4995, 0.9987, 0.6272], ["Ga", 0.6634, 0.3336, 0.6274], ["Ga", 0.8334, 0.6637, 0.6278], ["Ga", 0.8304, 0.1639, 0.6271], ["N", 0.1609, 0.6657, 0.6131], ["N", 0.335, 0.002, 0.6134], ["N", 0.167, 0.166, 0.6144], ["N", 0.3248, 0.4966, 0.6126], ["N", 0.4977, 0.8299, 0.6136], ["N", 0.4951, 0.3275, 0.6119], ["N", 0.663, 0.6607, 0.6136], ["N", 0.8326, 0.9986, 0.6125], ["N", 0.6651, 0.1662, 0.6132], ["N", 0.8308, 0.498, 0.6126], ["N", 0.0003, 0.8328, 0.6129], ["N", 0.9983, 0.3288, 0.6132], ["Ga", 0.1658, 0.6667, 0.5695], ["Ga", 0.3338, 0.0011, 0.5696], ["Ga", 0.1676, 0.1675, 0.5702], ["Ga", 0.3314, 0.4992, 0.5694], ["Ga", 0.4994, 0.8328, 0.5695], ["Ga", 0.4991, 0.3318, 0.5691], ["Ga", 0.6663, 0.6655, 0.5695], ["Ga", 0.8337, 0.0004, 0.5691], ["Ga", 0.6666, 0.167, 0.5696], ["Ga", 0.8328, 0.4999, 0.5693], ["Ga", 0.0002, 0.8332, 0.5694], ["Ga", 0.0005, 0.3326, 0.5696], ["N", 0.0, 0.5, 0.5549], ["N", 0.1667, 0.8333, 0.5549], ["N", 0.0, 0.0, 0.5549], ["N", 0.1667, 0.3333, 0.5549], ["N", 0.3333, 0.6667, 0.5549], ["N", 0.3333, 0.1667, 0.5549], ["N", 0.5, 0.5, 0.5549], ["N", 0.6667, 0.8333, 0.5549], ["N", 0.5, 0.0, 0.5549], ["N", 0.6667, 0.3333, 0.5549], ["N", 0.8333, 0.6667, 0.5549], ["N", 0.8333, 0.1667, 0.5549], ["Ga", 0.0, 0.5, 0.5112], ["Ga", 0.1667, 0.8333, 0.5112], ["Ga", 0.0, 0.0, 0.5112], ["Ga", 0.1667, 0.3333, 0.5112], ["Ga", 0.3333, 0.6667, 0.5112], ["Ga", 0.3333, 0.1667, 0.5112], ["Ga", 0.5, 0.5, 0.5112], ["Ga", 0.6667, 0.8333, 0.5112], ["Ga", 0.5, 0.0, 0.5112], ["Ga", 0.6667, 0.3333, 0.5112], ["Ga", 0.8333, 0.6667, 0.5112], ["Ga", 0.8333, 0.1667, 0.5112], ["N", 0.1667, 0.6667, 0.4968], ["N", 0.3333, 1.0, 0.4968], ["N", 0.1667, 0.1667, 0.4968], ["N", 0.3333, 0.5, 0.4968], ["N", 0.5, 0.8333, 0.4968], ["N", 0.5, 0.3333, 0.4968], ["N", 0.6667, 0.6667, 0.4968], ["N", 0.8333, 1.0, 0.4968], ["N", 0.6667, 0.1667, 0.4968], ["N", 0.8333, 0.5, 0.4968], ["N", 0.0, 0.8333, 0.4968], ["N", 1.0, 0.3333, 0.4968], ["Ga", 0.1667, 0.6667, 0.4531], ["Ga", 0.3333, 1.0, 0.4531], ["Ga", 0.1667, 0.1667, 0.4531], ["Ga", 0.3333, 0.5, 0.4531], ["Ga", 0.5, 0.8333, 0.4531], ["Ga", 0.5, 0.3333, 0.4531], ["Ga", 0.6667, 0.6667, 0.4531], ["Ga", 0.8333, 1.0, 0.4531], ["Ga", 0.6667, 0.1667, 0.4531], ["Ga", 0.8333, 0.5, 0.4531], ["Ga", 0.0, 0.8333, 0.4531], ["Ga", 1.0, 0.3333, 0.4531], ["N", 0.0, 0.5, 0.4388], ["N", 0.1667, 0.8333, 0.4388], ["N", 0.0, 0.0, 0.4388], ["N", 0.1667, 0.3333, 0.4388], ["N", 0.3333, 0.6667, 0.4388], ["N", 0.3333, 0.1667, 0.4388], ["N", 0.5, 0.5, 0.4388], ["N", 0.6667, 0.8333, 0.4388], ["N", 0.5, 0.0, 0.4388], ["N", 0.6667, 0.3333, 0.4388], ["N", 0.8333, 0.6667, 0.4388], ["N", 0.8333, 0.1667, 0.4388], ["Ga", 0.0, 0.5, 0.395], ["Ga", 0.1667, 0.8333, 0.395], ["Ga", 0.0, 0.0, 0.395], ["Ga", 0.1667, 0.3333, 0.395], ["Ga", 0.3333, 0.6667, 0.395], ["Ga", 0.3333, 0.1667, 0.395], ["Ga", 0.5, 0.5, 0.395], ["Ga", 0.6667, 0.8333, 0.395], ["Ga", 0.5, 0.0, 0.395], ["Ga", 0.6667, 0.3333, 0.395], ["Ga", 0.8333, 0.6667, 0.395], ["Ga", 0.8333, 0.1667, 0.395], ["N", 0.1667, 0.6667, 0.3807], ["N", 0.3333, 1.0, 0.3807], ["N", 0.1667, 0.1667, 0.3807], ["N", 0.3333, 0.5, 0.3807], ["N", 0.5, 0.8333, 0.3807], ["N", 0.5, 0.3333, 0.3807], ["N", 0.6667, 0.6667, 0.3807], ["N", 0.8333, 1.0, 0.3807], ["N", 0.6667, 0.1667, 0.3807], ["N", 0.8333, 0.5, 0.3807], ["N", 0.0, 0.8333, 0.3807], ["N", 1.0, 0.3333, 0.3807], ["H", 0.3333, 1.0, 0.3579], ["H", 0.1667, 0.1667, 0.3579], ["H", 0.3333, 0.5, 0.3579], ["H", 0.5, 0.8333, 0.3579], ["H", 0.6667, 0.6667, 0.3579], ["H", 0.6667, 0.1667, 0.3579], ["H", 0.8333, 0.5, 0.3579], ["H", 0.0, 0.8333, 0.3579], ["H", 1.0, 0.3333, 0.3579], ["Ga", 0.9986, 0.4996, 0.0001], ["Ga", 0.1678, 0.8313, 0.9997], ["Ga", 0.0063, 0.0025, 0.9984], ["Ga", 0.1684, 0.3356, 0.9988], ["Ga", 0.3334, 0.6667, 0.0028], ["Ga", 0.3379, 0.1736, 0.9998], ["Ga", 0.5024, 0.5036, 0.9987], ["Ga", 0.6725, 0.8407, 0.0015], ["Ga", 0.5003, 0.0013, 0.0066], ["Ga", 0.6672, 0.3376, 0.9983], ["Ga", 0.8363, 0.6707, 0.9985], ["Ga", 0.8414, 0.1669, 0.9969], ["N", 0.1656, 0.6644, 0.0151], ["N", 0.3355, 0.0053, 0.0148], ["N", 0.1711, 0.171, 0.014], ["N", 0.3364, 0.4991, 0.0146], ["N", 0.5011, 0.8357, 0.0158], ["N", 0.5042, 0.3393, 0.0139], ["N", 0.6683, 0.6691, 0.0135], ["N", 0.8403, 0.0033, 0.0144], ["N", 0.6715, 0.1701, 0.0119], ["N", 0.8329, 0.5011, 0.0139], ["N", 0.0018, 0.8348, 0.0139], ["N", 0.0016, 0.3351, 0.014], ["Ga", 0.1657, 0.666, 0.0582], ["Ga", 0.3318, 0.0007, 0.0586], ["Ga", 0.1668, 0.1674, 0.0575], ["Ga", 0.3335, 0.4983, 0.0579], ["Ga", 0.5002, 0.8325, 0.0593], ["Ga", 0.5006, 0.3346, 0.0576], ["Ga", 0.667, 0.6662, 0.0574], ["Ga", 0.8354, 0.0012, 0.0576], ["Ga", 0.6699, 0.1694, 0.0576], ["Ga", 0.8336, 0.5007, 0.0575], ["Ga", 0.9996, 0.8337, 0.0574], ["Ga", 0.0007, 0.3337, 0.0574], ["N", 0.0, 0.5, 0.0724], ["N", 0.1667, 0.8333, 0.0724], ["N", 0.0, 0.0, 0.0724], ["N", 0.1667, 0.3333, 0.0724], ["N", 0.3333, 0.6667, 0.0724], ["N", 0.3333, 0.1667, 0.0724], ["N", 0.5, 0.5, 0.0724], ["N", 0.6667, 0.8333, 0.0724], ["N", 0.5, 0.0, 0.0724], ["N", 0.6667, 0.3333, 0.0724], ["N", 0.8333, 0.6667, 0.0724], ["N", 0.8333, 0.1667, 0.0724], ["Ga", 0.0, 0.5, 0.1161], ["Ga", 0.1667, 0.8333, 0.1161], ["Ga", 0.0, 0.0, 0.1161], ["Ga", 0.1667, 0.3333, 0.1161], ["Ga", 0.3333, 0.6667, 0.1161], ["Ga", 0.3333, 0.1667, 0.1161], ["Ga", 0.5, 0.5, 0.1161], ["Ga", 0.6667, 0.8333, 0.1161], ["Ga", 0.5, 0.0, 0.1161], ["Ga", 0.6667, 0.3333, 0.1161], ["Ga", 0.8333, 0.6667, 0.1161], ["Ga", 0.8333, 0.1667, 0.1161], ["N", 0.1667, 0.6667, 0.1304], ["N", 0.3333, 1.0, 0.1304], ["N", 0.1667, 0.1667, 0.1304], ["N", 0.3333, 0.5, 0.1304], ["N", 0.5, 0.8333, 0.1304], ["N", 0.5, 0.3333, 0.1304], ["N", 0.6667, 0.6667, 0.1304], ["N", 0.8333, 1.0, 0.1304], ["N", 0.6667, 0.1667, 0.1304], ["N", 0.8333, 0.5, 0.1304], ["N", 0.0, 0.8333, 0.1304], ["N", 1.0, 0.3333, 0.1304], ["Ga", 0.1667, 0.6667, 0.1742], ["Ga", 0.3333, 1.0, 0.1742], ["Ga", 0.1667, 0.1667, 0.1742], ["Ga", 0.3333, 0.5, 0.1742], ["Ga", 0.5, 0.8333, 0.1742], ["Ga", 0.5, 0.3333, 0.1742], ["Ga", 0.6667, 0.6667, 0.1742], ["Ga", 0.8333, 1.0, 0.1742], ["Ga", 0.6667, 0.1667, 0.1742], ["Ga", 0.8333, 0.5, 0.1742], ["Ga", 0.0, 0.8333, 0.1742], ["Ga", 1.0, 0.3333, 0.1742], ["N", 0.0, 0.5, 0.1885], ["N", 0.1667, 0.8333, 0.1885], ["N", 0.0, 0.0, 0.1885], ["N", 0.1667, 0.3333, 0.1885], ["N", 0.3333, 0.6667, 0.1885], ["N", 0.3333, 0.1667, 0.1885], ["N", 0.5, 0.5, 0.1885], ["N", 0.6667, 0.8333, 0.1885], ["N", 0.5, 0.0, 0.1885], ["N", 0.6667, 0.3333, 0.1885], ["N", 0.8333, 0.6667, 0.1885], ["N", 0.8333, 0.1667, 0.1885], ["Ga", 0.0, 0.5, 0.2323], ["Ga", 0.1667, 0.8333, 0.2323], ["Ga", 0.0, 0.0, 0.2323], ["Ga", 0.1667, 0.3333, 0.2323], ["Ga", 0.3333, 0.6667, 0.2323], ["Ga", 0.3333, 0.1667, 0.2323], ["Ga", 0.5, 0.5, 0.2323], ["Ga", 0.6667, 0.8333, 0.2323], ["Ga", 0.5, 0.0, 0.2323], ["Ga", 0.6667, 0.3333, 0.2323], ["Ga", 0.8333, 0.6667, 0.2323], ["Ga", 0.8333, 0.1667, 0.2323], ["N", 0.1667, 0.6667, 0.2466], ["N", 0.3333, 1.0, 0.2466], ["N", 0.1667, 0.1667, 0.2466], ["N", 0.3333, 0.5, 0.2466], ["N", 0.5, 0.8333, 0.2466], ["N", 0.5, 0.3333, 0.2466], ["N", 0.6667, 0.6667, 0.2466], ["N", 0.8333, 1.0, 0.2466], ["N", 0.6667, 0.1667, 0.2466], ["N", 0.8333, 0.5, 0.2466], ["N", 0.0, 0.8333, 0.2466], ["N", 1.0, 0.3333, 0.2466], ["H", 0.3333, 1.0, 0.2694], ["H", 0.1667, 0.1667, 0.2694], ["H", 0.3333, 0.5, 0.2694], ["H", 0.5, 0.8333, 0.2694], ["H", 0.6667, 0.6667, 0.2694], ["H", 0.6667, 0.1667, 0.2694], ["H", 0.8333, 0.5, 0.2694], ["H", 0.0, 0.8333, 0.2694], ["H", 1.0, 0.3333, 0.2694], ["O", 0.2118, 0.8515, 0.8976], ["O", 0.8645, 0.8547, 0.8357], ["O", 0.2959, 0.7836, 0.7178], ["O", 0.507, 0.5137, 0.9546], ["O", 0.0825, 0.3456, 0.9018], ["Hf", 0.7517, 0.663, 0.8131], ["O", 0.2071, 0.9956, 0.7239], ["O", 0.8186, 0.1577, 0.6687], ["O", 0.3069, 0.2973, 0.7205], ["O", 0.1601, 0.1288, 0.9059], ["O", 0.6947, 0.849, 0.7231], ["O", 0.2927, 0.6405, 0.6678], ["Hf", 0.4615, 0.7202, 0.813], ["Hf", 0.6305, 0.6649, 0.7464], ["O", 0.6216, 0.7266, 0.8981], ["Er", 0.2155, 0.0004, 0.9336], ["Hf", 0.81, 0.4435, 0.862], ["O", 0.3267, 0.152, 0.6729], ["O", 0.9513, 0.5874, 0.8957], ["O", 0.7987, 0.1353, 0.7231], ["Hf", 0.2074, 0.645, 0.7533], ["O", 0.9805, 0.4385, 0.8418], ["O", 0.3957, 0.345, 0.7829], ["Hf", 0.8519, 0.5312, 0.7529], ["O", 0.4552, 0.0008, 0.8519], ["Hf", 0.7826, 0.8962, 0.8732], ["Hf", 0.0697, 0.6201, 0.813], ["O", 0.8356, 0.6593, 0.9576], ["O", 0.1935, 0.8011, 0.7774], ["Hf", 0.5019, 0.3427, 0.6935], ["O", 0.8587, 0.0958, 0.8351], ["O", 0.4235, 0.1651, 0.9014], ["O", 0.6523, 0.8493, 0.9615], ["O", 0.4001, 0.3945, 0.892], ["O", 0.3445, 0.6526, 0.9625], ["Hf", 0.518, 0.6961, 0.9394], ["O", 0.4039, 0.2113, 0.8347], ["O", 0.5068, 0.9922, 0.6689], ["O", 0.6174, 0.7319, 0.7875], ["O", 0.0566, 0.2339, 0.727], ["O", 0.9988, 0.9915, 0.6686], ["Hf", 0.3583, 0.8222, 0.8775], ["Hf", 0.5475, 0.3193, 0.802], ["Er", 0.3215, 0.4984, 0.6961], ["O", 0.1585, 0.013, 0.7896], ["O", 0.5103, 0.13, 0.786], ["Er", 0.3186, 0.9768, 0.8115], ["O", 0.3669, 0.1916, 0.9586], ["O", 0.1358, 0.3057, 0.6724], ["O", 0.339, 0.545, 0.7477], ["O", 0.5069, 0.1982, 0.7213], ["O", 0.8011, 0.274, 0.8871], ["O", 0.4285, 0.4373, 0.6637], ["Hf", 0.2486, 0.3404, 0.7602], ["O", 0.4746, 0.8935, 0.8006], ["Hf", 0.3698, 0.9885, 0.7034], ["Hf", 0.0399, 0.7967, 0.8714], ["Hf", 0.1274, 0.6629, 0.6891], ["O", 0.565, 0.6162, 0.8379], ["Hf", 0.4581, 0.5824, 0.8747], ["O", 0.9044, 0.9238, 0.7795], ["O", 0.0651, 0.2011, 0.7835], ["O", 0.5242, 0.9624, 0.903], ["O", 0.6152, 0.8803, 0.8454], ["O", 0.1989, 0.7775, 0.8415], ["O", 0.9341, 0.6896, 0.7874], ["O", 0.6746, 0.2301, 0.8401], ["O", 0.8859, 0.0791, 0.8939], ["Hf", 0.8408, 0.8233, 0.6932], ["Hf", 0.8402, 0.5174, 0.9343], ["O", 0.1986, 0.8483, 0.6687], ["Hf", 0.9518, 0.3179, 0.6994], ["Hf", 0.6542, 0.0542, 0.8189], ["Hf", 0.1432, 0.1256, 0.6997], ["O", 0.35, 0.6538, 0.8523], ["O", 0.6735, 0.5412, 0.7746], ["Hf", 0.9018, 0.0771, 0.7554], ["O", 0.9847, 0.4961, 0.958], ["O", 0.1634, 0.3442, 0.9574], ["Hf", 0.0189, 0.166, 0.9319], ["O", 0.3612, 0.6579, 0.9067], ["O", 0.6817, 0.468, 0.8318], ["O", 0.9771, 0.9758, 0.7249], ["O", 0.0462, 0.0266, 0.9582], ["O", 0.5459, 0.5278, 0.714], ["O", 0.1431, 0.9948, 0.8492], ["O", 0.673, 0.4156, 0.9007], ["Hf", 0.0273, 0.0458, 0.8172], ["O", 0.535, 0.9908, 0.7261], ["O", 0.0149, 0.5146, 0.7727], ["Hf", 0.6566, 0.1848, 0.7485], ["Hf", 0.497, 0.3414, 0.9289], ["O", 0.8546, 0.6878, 0.6683], ["Hf", 0.9648, 0.2615, 0.8651], ["Hf", 0.5799, 0.1411, 0.8835], ["O", 0.0371, 0.6803, 0.7287], ["Hf", 0.6612, 0.9857, 0.6941], ["O", 0.1268, 0.5015, 0.7157], ["O", 0.9863, 0.4786, 0.6678], ["O", 0.8244, 0.7051, 0.7327], ["O", 0.7258, 0.3522, 0.7765], ["O", 0.2568, 0.6161, 0.7972], ["O", 0.8221, 0.3715, 0.7235], ["Er", 0.1651, 0.5163, 0.9331], ["O", 0.7487, 0.0968, 0.7783], ["O", 0.1963, 0.8392, 0.9608], ["O", 0.1316, 0.2308, 0.8466], ["O", 0.693, 0.8464, 0.6676], ["Hf", 0.2714, 0.1959, 0.8683], ["O", 0.6418, 0.3505, 0.6669], ["O", 0.9218, 0.6444, 0.8412], ["Hf", 0.0531, 0.8667, 0.7575], ["O", 0.8723, 0.1616, 0.9577], ["O", 0.9099, 0.8354, 0.8926], ["O", 0.661, 0.3573, 0.9565]]}, "definitions": "The barrier for holes is the channel's valence edge less the insulator's, and that for electrons is the insulator's conduction edge less the channel's. By our own rule, the glass's valence edge passes over one filled level for every 20 anions, which in oxides usually puts it 0.2 to 0.7 eV under the highest, and with nitrogen can put it further. Its conduction edge passes over up to as many empty levels that are spread over fewer than ten atoms.", "run_times": ["r²SCAN and HSE06 on the channel's crystal in our DFT code (4 atoms): 11 s on 16 vCPUs (Intel Xeon).", "melt, quench and vibrations of the glass with PET-MAD, 6 runs (103 atoms): 1,896 to 2,025 s each on 4 vCPUs (AMD EPYC).", "r²SCAN relaxation of the glass in our DFT code, 6 runs (103 atoms): 362 to 1,810 s each on 16 vCPUs (Intel Xeon).", "levels of the glass in our DFT code, once with HSE06 and twice with dielectric-dependent PBE0, 6 runs (103 atoms): 726 to 2,652 s each on 16 vCPUs (Intel Xeon).", "melt and quench of the insulator on the channel with PET-MAD, 10 runs (283 atoms): 1,047 to 1,320 s each on 16 vCPUs (AMD EPYC, Intel Xeon).", "r²SCAN relaxation of the stack in our DFT code, 10 runs (373 atoms): 425 to 1,900 s each on 16 vCPUs (AMD EPYC, Intel Xeon)."]}